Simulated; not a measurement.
{"formula": "CaCrO4", "space_group": "Cmcm", "property": "electric field gradients and quadrupole couplings", "method": {"name": "r²SCAN", "program": "dft", "known_error": "In our tests on 74 crystals, 83 quadrupole couplings of various elements lay typically 10% from the measured ones, and within 25% four times in five, though small ones can be far off."}, "notes": ["The gradients are for atoms at rest. Vzz is the tensor's principal value of largest size. A coupling is the size of eQVzz/h, for the isotope's tabulated quadrupole moment Q (Stone, IAEA, INDC(NDS)-0833, 2021). A site's number counts its element's sites in the structure's order.", "The remaining notes are on the crystal's structure and ground state.", "In a chromate or an alkali metal's vanadate, the gap in r²SCAN can be too wide, as four were by 15 to 23% in our tests."], "caution": "Some of these results are doubtful; see the notes after them.", "values": {"sites": {"Ca": {"Vzz_1e21_V_per_m2": -2.07, "asymmetry": 0.89, "isotope": "43Ca", "quadrupole_coupling_size_MHz": 2.04, "highest_NQR_line_MHz": 0.4}, "Cr": {"Vzz_1e21_V_per_m2": 0.61, "asymmetry": 0.68, "isotope": "53Cr", "quadrupole_coupling_size_MHz": 2.21, "highest_NQR_line_MHz": 1.19}, "O1": {"Vzz_1e21_V_per_m2": 2.76, "asymmetry": 0.46, "Vzz_axis": "towards a neighbouring Cr", "isotope": "17O", "quadrupole_coupling_size_MHz": 1.71, "highest_NQR_line_MHz": 0.493}, "O2": {"Vzz_1e21_V_per_m2": 4.21, "asymmetry": 0.22, "Vzz_axis": "towards a neighbouring Cr", "isotope": "17O", "quadrupole_coupling_size_MHz": 2.61, "highest_NQR_line_MHz": 0.775}}}, "measured": ["Measured on CaCrO4 (I41/amd): quadrupole coupling 0.96 MHz (for Ca, for ⁴³Ca, by solid-state nuclear magnetic resonance, on a powder).", "Measured on CaCrO4 (I41/amd): quadrupole coupling 4.55 MHz (for Cr, for ⁵³Cr, at 295 K, by nuclear magnetic resonance)."], "structure": {"cell": {"a": 5.674, "b": 8.735, "c": 7.357}, "sites": [["Ca", "4a", 0, 0, 0], ["Cr", "4c", 0, 0.3657, 0.25], ["O", "8f", 0, 0.2611, 0.0689], ["O", "8g", 0.2416, 0.474, 0.25]], "relaxed_in": "r²SCAN", "starting_structure": "a guess, made by putting other elements into another crystal's structure, and relaxing or resizing it with learned potentials"}, "ground_state": {"method": "r²SCAN", "program": "dft", "energy_above_hull_meV_per_atom": 41, "magnetic_order": "none"}, "notes_on_the_results": {"notes": ["By Löwdin's projections, O1's p orbital along the axis of Vzz holds 1.50 electrons, and the two across it 1.60 each on average; O2's p orbital along the axis of Vzz holds 1.52 electrons, and the two across it 1.65 each on average. These counts move charge from anions to cations, so they compare only between sites with like neighbours, and to about 0.03 electron. In our tests an imbalance of under 0.2 electron followed the gradient poorly.", "Where the asymmetry is near 1, Vzz's sign and axis say little.", "The remaining notes are on the crystal's structure and ground state.", "The crystal lies 41 meV per atom above another structure of this formula, a measured one (COD 1010939) in space group I4_1/amd."]}, "run_times": {"this_property": ["r²SCAN single point with electric field gradients (12 atoms, 245 k-points): 13 s on 4 vCPUs (AMD EPYC).", "r²SCAN single point (12 atoms, 245 k-points): 12 s on 4 vCPUs (AMD EPYC).", "Together these used 1.7 vCPU-minutes."]}}